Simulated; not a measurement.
{"formula": "Ba3Zn3(TeO6)(PO4)2", "space_group": "P321", "property": "electronic permittivity and Born charges", "method": {"name": "HSE06 perturbation theory, with the ions held, on the structure from r²SCAN", "program": "dft", "known_error": "In our tests of HSE06 on 19 crystals without moments, the electronic permittivity was typically 2% from the measured one, and at worst 35% too low."}, "notes": ["The indices and the reflectance, at normal incidence, hold well below the gap and above the vibrations, and the polarisability is by Clausius and Mossotti's relation. A single permittivity is a mean over directions, and the single index and the reflectance follow from the mean electronic permittivity. The principal indices are listed lowest first, and the birefringence is their spread.", "Tensors have x along a and y in the plane of a and b, and a Born tensor is that of the atom at its site's listed position, with a row for each direction of the field. An element's sites are numbered in the structure's order.", "The structure's stability wasn't tested in HSE06.", "The values leave out spin–orbit coupling.", "The remaining notes are on the crystal's structure and ground state.", "The gap in r²SCAN is typically 20 to 30% too narrow, by our tests."], "structure": {"cell": {"a": 8.486, "c": 5.294}, "sites": [["Ba", "3e", 0.438, 0, 0], ["Zn", "3f", 0.7657, 0, 0.5], ["P", "2d", "1/3", "2/3", 0.535], ["Te", "1a", 0, 0, 0], ["O", "2d", "1/3", "2/3", 0.2463], ["O", "6g", 0.0982, 0.2164, 0.207], ["O", "6g", 0.1879, 0.7069, 0.645]], "relaxed_in": "r²SCAN", "starting_structure": "a measured one from the Crystallography Open Database"}, "values": {"electronic_permittivity": 3.01, "refractive_index": 1.73, "principal_refractive_indices": [1.728, 1.728, 1.745], "birefringence": 0.017, "reflectance_below_the_gap": 0.072, "electronic_polarisability_Å3_per_formula_unit": 31.6, "electronic_permittivity_tensor": [[2.99, 0, 0], [0, 2.99, 0], [0, 0, 3.05]], "born_charges_e": [{"site": "Ba", "mean": 2.71, "tensor": [[3.01, 0, 0], [0, 2.59, 0.14], [0, 0.05, 2.52]]}, {"site": "Zn", "mean": 2.19, "tensor": [[2.24, 0, 0], [0, 1.97, -0.16], [0, 0.14, 2.36]]}, {"site": "P", "mean": 3.47, "tensor": [[3.45, -0.07, 0], [0.07, 3.45, 0], [0, 0, 3.5]]}, {"site": "Te", "mean": 4.72, "tensor": [[4.55, 0, 0], [0, 4.55, 0], [0, 0, 5.04]]}, {"site": "O1", "mean": -1.81, "tensor": [[-1.46, 0.05, 0], [-0.05, -1.46, 0], [0, 0, -2.51]]}, {"site": "O2", "mean": -1.9, "tensor": [[-1.56, 0.11, -0.31], [0.11, -2.09, -0.34], [-0.29, -0.34, -2.04]]}, {"site": "O3", "mean": -1.89, "tensor": [[-2.63, 0.28, 0.27], [0.26, -1.46, 0.05], [0.23, 0.04, -1.58]]}]}, "ground_state": {"method": "r²SCAN", "program": "dft", "energy_above_hull_meV_per_atom": 0, "magnetic_order": "none"}, "run_times": {"this_property": ["HSE06 single point (23 atoms, 9 k-points): 12 s on 16 vCPUs (AMD EPYC).", "HSE06 DFPT permittivity and Born charges with their ground state (23 atoms, 9 k-points): 3.9 min on 16 vCPUs (AMD EPYC).", "Together these used 66 vCPU-minutes."]}}